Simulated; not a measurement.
{"formula": "SrGeO3", "space_group": "Pm-3m", "property": "large polarons", "method": {"name": "r²SCAN, by Fröhlich's model and Feynman's solution of it, from the band masses, the Born charges and the vibrations at Γ", "program": "dft", "known_error": "In our tests on six simple semiconductors and halides, the electrons' coupling lay within 20% of the value that follows from measurements in five (listed by Devreese, arXiv:cond-mat/0004497) and was half of it in CuCl (whose measured phonon we took from memory), and holes, edges of d or f bands and compounds of Pb, Bi or Po weren't tested."}, "notes": ["Masses are in electron masses, at the polar phonons' energy from each band edge, and α is the Fröhlich coupling. The model leaves out short-range forces, which can trap a carrier whatever its α.", "The remaining notes are on the crystal's structure and ground state.", "The measured crystal that matches it was made under high pressure, and may be only metastable at normal pressure.", "A real form can lie above another if it is made at high pressure or temperature. DFT can also misrank two forms, as r²SCAN puts rutile above anatase, and hcp Co above bcc."], "caution": "Some of these results are doubtful; see the notes after them.", "values": {"electron_frohlich_coupling": 1.08, "electron_polaron_binding_meV": 82, "electron_polaron_mass_m_e": 0.22, "hole_frohlich_coupling": 3.03, "hole_polaron_binding_meV": 236, "hole_polaron_mass_m_e": 3.3, "mean_longitudinal_polar_phonon_meV": 75}, "structure": {"cell": {"a": 3.803}, "sites": [["Sr", "1a", 0, 0, 0], ["Ge", "1b", 0.5, 0.5, 0.5], ["O", "3c", 0, 0.5, 0.5]], "relaxed_in": "r²SCAN", "starting_structure": "a measured one from the Crystallography Open Database"}, "ground_state": {"method": "r²SCAN", "program": "dft", "energy_above_hull_meV_per_atom": 84, "magnetic_order": "none"}, "notes_on_the_results": {"notes": ["ε∞ is 4.28 and ε₀ is 20.4, and 1/ε∞ − 1/ε₀, as a mean over directions, is 0.184. The longitudinal polar modes that screen most lie between 58 and 92 meV.", "Electrons, at Γ: the conductivity mass is 0.18, and α uses ⟨√m⟩² = 0.18. Summed over the polar modes, α is 1.08, and with a mean phonon of 75 meV the length √(ħ/2mω) is 16.7 Å. The polaron is bound by 81.6 meV, and its mass is 0.22.", "Holes, at R: the conductivity mass is 1.7, and α uses ⟨√m⟩² = 1.5, over 3 bands. Summed over the polar modes, α is 3.03, and with a mean phonon of 75 meV the length √(ħ/2mω) is 5.9 Å. The polaron is bound by 236 meV, and its mass is 3.3. The bands' mixing, which is left out, would make the polaron heavier. By direction and band, the masses run from about 0.66 to 9.8 or more, so one mass stands for them only roughly. So heavy a carrier, with so short a length, may really be a small polaron, which this model doesn't describe.", "With so narrow a calculated gap, ε∞ and a light band's mass can be far off, and the polarons' values with them.", "The remaining notes are on the crystal's structure and ground state.", "The crystal lies 84 meV per atom above another structure of this formula, a measured one (COD 1530475) in space group P-1.", "At its size, the gap in r²SCAN is typically 20 to 40% too narrow, by our tests, and can be under half the real one."]}, "run_times": {"this_property": ["r²SCAN DFPT Γ-point phonons, permittivity and Born charges with their ground state (5 atoms, 256 k-points, 256-point k-mesh for the field's response in a reduced basis): 49 s on 4 vCPUs (AMD EPYC).", "r²SCAN single point with band energies, 2 runs (5 atoms, 500 k-points, bands at 49 k-points): 1 s each on 4 vCPUs (AMD EPYC).", "Together these used 3.4 vCPU-minutes."]}}